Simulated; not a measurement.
{"formula": "K3Fe2O4", "space_group": "Fdd2", "property": "orbital make-up of the electronic states", "method": {"name": "r²SCAN+U (U = 2.5 eV on Fe), with Löwdin's projections of the states", "program": "our DFT code", "known_error": "In our tests on eleven compounds of Cr to Ni, VASP's U, which acts on other orbitals than our DFT code's, gave the d states 1 to 9 points more of the valence edge, in one made the lowest empty state another band's, and moved the d states' centre up by up to 0.4 eV and the anion's p down by up to 0.6 in the five where those were compared, while another choice of orbitals often changes a share by 10 to 60% of itself."}, "notes": ["Our DFT code projects the states on free atoms' orbitals, made orthogonal by Löwdin's method, and our own script averages over energy, so counts and shares are approximate.", "A shell's centre is the mean energy of the middle 80% of its filled states, over all its element's atoms, and its marks are the means around their 10% and 90% points. Its count includes its share of the bonds, so a formally empty shell has one too.", "What a shell has below the lowest energy that is counted, as in the 2s bands of N, O and F, is left out, so its count can be short.", "Energies are from the valence-band top, and states are counted down to −12 eV, or −17 for K 3p. A shell may have gaps between its marks, so its centre is a mean and needn't be a level. Weight in a distant band can pull a mark far out, and the centre too.", "The U lowers the filled states of the shell that it acts on and raises the empty ones, so these figures depend on its size.", "The shares of the highest filled and the lowest empty state are means over any states that are degenerate with them. Those within 0.3 eV can differ, since a flatter band nearby can outweigh that state.", "The rest of the states lies in shells that aren't named, such as most elements' outer s, or in no orbital, as between the atoms. At the lowest empty state it is so large that the named shells are a poor description. Most metals' empty p shells aren't projected on, so their neighbours' counts and shares take in part of that weight.", "The remaining notes are on the crystal's structure and ground state.", "In our tests on oxides, the gap in r²SCAN with a U missed measured ones by 0.5 eV on average, and was about as often too wide as too narrow.", "r²SCAN+U can choose the wrong magnetic order, or give one to a crystal that really has none.", "With a U, an order of the d orbitals can distort a crystal far more than it really does."], "caution": "The crystal's structure or ground state is in some doubt; see the notes after the results.", "values": {"filled_shells": {"K 3p": {"electrons_per_atom": 5.9, "centre_eV": -14.12, "lower_mark_eV": -14.5, "upper_mark_eV": -13.9}, "Fe 3d": {"electrons_per_atom": 6.0, "centre_eV": -4.7, "lower_mark_eV": -7.1, "upper_mark_eV": -1.3}, "O 2p": {"electrons_per_atom": 5.3, "centre_eV": -3.28, "lower_mark_eV": -5.7, "upper_mark_eV": -1.8}}, "shares_within_0.3_eV_of_the_valence_band_top_percent": {"Fe 3d": 76, "O 2p": 22, "the rest": 2}, "shares_within_0.3_eV_of_the_conduction_band_bottom_percent": {"Fe 3d": 76, "O 2p": 9, "the rest": 15}, "shares_of_the_highest_filled_state_percent": {"Fe 3d": 75, "O 2p": 21, "the rest": 3}, "shares_of_the_lowest_empty_state_percent": {"Fe 3d": 3, "O 2p": 1, "the rest": 95}, "other_spins_edge_below_the_valence_band_top_eV": 1.28, "other_spins_edge_above_the_conduction_band_bottom_eV": 0.06, "top_and_bottom_have_opposite_spins": false}, "structure": {"cell": {"a": 5.985, "b": 11.438, "c": 16.758}, "sites": [["K", "8a", 0, 0, 0], ["K", "8a", 0, 0, 0.218], ["K", "8a", 0, 0, 0.606], ["Fe", "8a", 0, 0, 0.414], ["Fe", "8a", 0, 0, 0.8001], ["O", "16b", 0.0159, 0.1825, 0.1121], ["O", "16b", 0.1201, 0.1188, 0.7343]], "relaxed_in": "r²SCAN+U (U = 2.5 eV on Fe)", "starting_structure": "a measured one from the Crystallography Open Database"}, "ground_state": {"method": "r²SCAN+U", "program": "our DFT code", "energy_above_hull_meV_per_atom": 36, "magnetic_order": "ferrimagnetic"}, "notes_on_the_results": {"notes": ["The highest energy at which K 3p holds most of the states is −13.73 eV, and the next band begins 6.40 eV above that.", "The remaining notes are on the crystal's structure and ground state.", "The crystal's relaxation began in space group Fddd with 18 atoms in the primitive cell, and didn't keep that symmetry.", "The lowest calculated mixture of competing phases rests on the fitted energy of Fe, with which that metal's compounds are usually off by 0.1 eV for each of its atoms, and seldom by over 0.3. Alloys and other metal-rich compounds of Fe are left out in r²SCAN+U, and one of them might lower the mixture.", "The electrons with a U may settle in several states, and this is the lowest that a search found in this cell."]}, "run_times": {"this_property": ["Our DFT code, r²SCAN+U single point with density of states (18 atoms, 5×5×5 k-mesh, 11×11×11 k-mesh for the density of states, spin-polarised): 3.1 min on 16 vCPUs (AMD EPYC)."]}}